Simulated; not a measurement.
{"formula": "Sr2ZnAsP", "space_group": "Cmc2_1", "property": "piezoelectric response", "method": {"name": "r²SCAN+rVV10, from the Berry phases and stresses of strained cells, the Born charges and the vibrations at Γ, at 0 K, with the response to a field in r²SCAN", "program": "dft", "known_error": "In our tests of r²SCAN on three crystals like wurtzite, d₃₃ was 2 to 20% from the measured one, and a soft crystal's coefficients, or those whose electrons' and atoms' parts largely cancel, can be much further off."}, "notes": ["The coefficients are the independent ones of one domain, in Voigt's notation, with x along a and y in the plane of a and b. e is for a held strain, and d for a free crystal. Both change sign in the inverted crystal."], "caution": "The crystal's structure or ground state is in some doubt; see the notes after the results.", "structure": {"cell": {"a": 4.242, "b": 16.143, "c": 7.559}, "sites": [["Sr", "4a", 0, 0.0352, 0], ["Sr", "4a", 0, 0.2102, 0.3392], ["Zn", "4a", 0, 0.4053, 0.1476], ["As", "4a", 0, 0.4357, 0.7963], ["P", "4a", 0, 0.1642, 0.723]], "relaxed_in": "r²SCAN+rVV10", "starting_structure": "a calculated one from the Open Quantum Materials Database"}, "values": {"largest_longitudinal_e_C_per_m2": 0.85, "largest_longitudinal_d_pC_per_N": 22.4, "largest_shear_d_pC_per_N": 39.3, "size_of_hydrostatic_d_pC_per_N": 0.6, "largest_longitudinal_g_mV_m_per_N": 116, "largest_thickness_coupling_k2_percent": 5.9, "largest_shear_thickness_coupling_k2_percent": 16.7, "largest_clamped_film_e31f_C_per_m2": 1.29, "largest_harvesting_figure_GPa": 10.2, "e_C_per_m2": {"e15": -0.06, "e24": -0.55, "e31": 0.04, "e32": -0.87, "e33": 0.85}, "d_pC_per_N": {"d15": -1.5, "d24": -22.2, "d31": 0.7, "d32": -22.5, "d33": 22.4}, "elastic_constants_GPa": {"C11": 114, "C12": 32.8, "C13": 31.3, "C22": 76.4, "C23": 36.9, "C33": 74.0, "C44": 25.0, "C55": 41.7, "C66": 40.9}}, "ground_state": {"method": "r²SCAN+rVV10", "program": "dft", "energy_above_hull_meV_per_atom": 0, "magnetic_order": "none"}, "notes_on_the_results": {"notes": ["The longitudinal e is largest in size along c, at +0.85 C/m². Of that, +0.19 comes from the electrons with the atoms held, and +0.66 from the atoms' shifts, to which the vibration at 238 cm⁻¹ (84% P, by kinetic energy) gives +0.44.", "A plate's most nearly longitudinal thickness vibration has a coupling k² of up to 5.9%, with the plate's normal along c. Along it, the static permittivity with the cell held is 17.4, and the stiffness against stretching is 74 GPa. A shear thickness vibration's k² is up to 16.7%, with the normal along (x, y, z) = (0.00, 0.53, 0.85). Its motion is along (x, y, z) = (0.00, 0.82, −0.57), with an e of 0.79 C/m² in size and a stiffness at zero field of 20.2 GPa. The static permittivity along that normal is 17.3.", "In a film that its substrate holds in the plane, the transverse coefficient e₃₁,f, which is the charge on its faces for a stretch in the plane, is up to 1.29 C/m² in size, with the film's normal along c. With that normal, e₃₁,f is −1.29 C/m² for a stretch along (x, y, z) = (0.00, 1.00, 0.00), against −0.32 for one across that. Of the −1.29, −0.13 comes from the electrons with the atoms held, and −1.16 from the atoms' shifts. The harvesting figure e₃₁,f²/ε is up to 10.2 GPa, with the normal along c, where the film's relative permittivity is 18.5.", "In size, the largest longitudinal d is 22.4 pC/N, along c. The largest voltage coefficient g of a plate with electrodes on its faces, which is d over the free crystal's permittivity, both along its normal, is 116 mV m/N, along c. The largest shear coefficient of any cut is 39.3 pC/N in size, with the field along (x, y, z) = (0.00, 0.53, 0.85), and the shear in a plane that contains the field. The hydrostatic coefficient, which is the polarisation that an equal pressure on all sides gives, is 0.6 pC/N in size. For a field along the polar axis, in whichever sense gives the larger result, the least of the three principal strain coefficients is −22.4 pC/N.", "The remaining notes are on the crystal's structure and ground state.", "At its size, the gap in r²SCAN+rVV10 is typically 20 to 40% too narrow, by our tests, and can be under half the real one."]}, "run_times": {"this_property": ["r²SCAN+rVV10 finite-difference Γ-point phonons with their ground state (10 atoms, 80 k-points): 73 s on 16 vCPUs (AMD EPYC).", "r²SCAN DFPT permittivity and Born charges with their ground state (10 atoms, 80 k-points, 640-point k-mesh for the density and further k-points of its own for the field's response): 1.7 min on 16 vCPUs (AMD EPYC).", "r²SCAN+rVV10 single point with Berry-phase polarisation, 7 runs (10 atoms, 726 k-points): 28 to 40 s each on 16 vCPUs (AMD EPYC), summing to 4.0 min.", "Together these used 1.8 vCPU-hours."]}}